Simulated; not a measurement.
{"formula": "HgCl", "space_group": "I4/mmm", "property": "relaxed structure and ground state", "method": {"name": "SCAN", "program": "VASP 6.6.1", "in_general": "The crystal is relaxed with density functional theory in VASP, a plane-wave PAW code, using SCAN, a meta-GGA functional, with spin. DFT starts from a learned potential's guess (PET-MAD or PET-OMat) where that lies near the starting structure, and from the starting structure too where the guess goes far. A few collinear magnetic orders are tried wherever a moment survives, and the relaxation keeps the starting symmetry unless such an order lowers it. All this is at 0 K, for perfectly ordered crystals, without zero-point energy, spin–orbit coupling, a Hubbard U or long-range dispersion forces. VASP gives the energies, forces and stresses, and our own optimiser moves the atoms and the cell, with the stress corrected for the finite cutoff."}, "structure": {"cell": {"a": 4.542, "c": 10.899}, "sites": [["Hg", "4e", 0, 0, 0.1166], ["Cl", "4e", 0, 0, 0.338]], "relaxed_in": "SCAN", "starting_structure": "a measured one from the Crystallography Open Database", "before_relaxation": {"space_group": "I4/mmm", "cell": {"a": 4.479, "c": 10.905}, "sites": [["Hg", "4e", 0, 0, 0.119], ["Cl", "4e", 0, 0, 0.3356]]}}, "values": {"volume_Å3_per_atom": 28.11, "density_g_per_cm3": 6.97, "formation_energy_eV_per_atom": -0.686, "band_gap_eV": 3.07, "least_direct_gap_eV": 3.73, "magnetic_order": "none"}, "measured": ["Measured at an unlisted temperature: a = 4.479 Å and c = 10.905 Å (Calos et al., Zeitschrift für Kristallographie 187, 305, 1989; COD 9008395). The relaxed volume is 2.8% larger. In the measured cell, the relaxed fractional coordinates put every atom within 0.03 Å of its measured place."], "notes_on_the_results": {"notes": ["Relaxed HgCl: space group I4/mmm, 4 atoms in the primitive cell, 28.11 Å³ per atom, 6.97 g/cm³", "Neighbours: Hg has 1 Cl at 2.41 Å and 1 Hg at 2.54 Å (Cl–Hg–Hg 180°) [4 more Cl at 3.25 Å]. Cl has 1 Hg at 2.41 Å.", "The strongest bonds, judged by their lengths, form separate Hg₂Cl₂ groups, and the shortest contact between those is Hg–Cl at 3.25 Å.", "Formation energy: −0.686 eV per atom, from simple cubic Hg (space group Pm-3m; SCAN puts this form 1 meV per atom lower than α-Hg) and Cl₂ molecules.", "Magnetism: no moments survive from a start with parallel spins.", "Band gap (SCAN): 3.07 eV, indirect, from the zone-boundary point k = (0.5, 0, 0.5) to a point near k = (0, 0, 0.64). The least direct gap is 3.73 eV, at a point near k = (0.02, 0.02, 0.75). Here k is in the reciprocal axes of the conventional cell."]}, "run_times": {"this_calculation": ["VASP, SCAN single point (4 atoms, 75 k-points, spin-polarised, light settings): 65 s on 4 vCPUs (AMD EPYC).", "The learned potential PET-OMat, finite-difference Hessian to precondition DFT's relaxation, 2 runs (4 atoms): 9 to 12 s each on 4 vCPUs.", "VASP, SCAN relaxation, 2 runs (4 atoms): 2.8 min (200 k-points, 3 steps) and 3.1 min (75 k-points, 5 steps) on 4 vCPUs (AMD EPYC).", "VASP, SCAN single point with band energies (4 atoms, 75 k-points, bands at 110 k-points): 3.2 min on 4 vCPUs (AMD EPYC).", "Together these used 42 vCPU-minutes."]}}